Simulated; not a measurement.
{"formula": "Ca2Ni3Ge5", "space_group": "Ibam", "property": "optical response and colour of a metal", "method": {"name": "r²SCAN", "program": "dft", "known_error": "In our tests on 21 metals, its reflectance near 633 nm missed the measured one by 4 percentage points in the median, but by 19 to 28 in copper, TiN and AuAl₂, and in an earlier test by 38 in VN."}, "notes": ["The spectrum is that of independent particles, without local fields or spin–orbit coupling. The free electrons' damping isn't calculated, but taken as 0.1 eV. The transitions between bands are smeared by 0.1 eV, and their lifetimes, which would smooth peaks and dips, are left out.", "A reflectance is a flat surface's at normal incidence, and the colour is that of its mirror reflection in daylight. They and ε are means over polarisations. The film is free-standing and has that mean ε, and the sunlight is AM1.5G. The sphere is far smaller than the wavelength, and a value for a range is a mean over photon energy.", "The lowest plasmon is taken as the first energy at which ε₁ rises through zero with an ε₂ under 2, or under 5 if that zero is sharp. The strongest peak of energy loss can lie far higher. Over 8 eV ε₁ often grazes zero, so the plasmon can be many eV wide, and another zero could have counted. Its energy hasn't been tested against measurement."], "structure": {"cell": {"a": 9.87, "b": 11.619, "c": 5.811}, "sites": [["Ca", "8j", 0.2356, 0.3646, 0], ["Ni", "4a", 0, 0, 0.25], ["Ni", "8j", 0.1095, 0.635, 0], ["Ge", "4b", 0.5, 0, 0.25], ["Ge", "8g", 0, 0.2317, 0.25], ["Ge", "8j", 0.1574, 0.0989, 0]], "relaxed_in": "r²SCAN", "starting_structure": "a guess, made by putting other elements into another crystal's structure, and relaxing or resizing it with learned potentials"}, "values": {"unscreened_plasma_energy_of_free_electrons_eV": 3.67, "least_unscreened_plasma_energy_over_polarisations_eV": 3.38, "polarisation_of_plasmon_and_onset": "along b", "lowest_plasmon_eV": 16.2, "interband_onset_eV": null, "reflectance_percent": {"450 nm": 44, "550 nm": 48, "633 nm": 53, "650 nm": 54}, "permittivity_at_633_nm": {"ε1": -2.7, "ε2": 15}, "interband_ε2": {"0.5 eV": 76, "0.75 eV": 49, "1 eV": 38, "1.25 eV": 25, "1.5 eV": 20, "2 eV": 14, "3 eV": 12, "5 eV": 9.1}, "plasmonic_quality_−ε1/ε2_at_633_nm": 0.19, "colour_CIELAB": {"L*": 75, "a*": 3, "b*": 4, "C*": 5}, "sunlight_absorbed_by_an_opaque_piece_percent": 41, "daylight_through_a_10_nm_film_percent": 32, "width_of_hyperbolic_range_eV": 0.0, "absorption_of_a_small_sphere_in_water_um2_per_um3": {"400 to 700 nm": 18, "700 to 1350 nm": 6.0}, "mean_interband_ε2_from_800_to_2500_nm": 39}, "ground_state": {"method": "r²SCAN", "program": "dft", "energy_above_hull_meV_per_atom": 0, "magnetic_order": "none"}, "notes_on_the_results": {"notes": ["The free electrons' plasma energy is 3.67 eV (3.4 along a, 3.9 along b and 3.7 along c). The plasmon is given for light polarised along b, where the crystal conducts best. That polarisation's ε₁ first rises through zero at 2.32 eV, but with an ε₂ of 10 that is too damped to count as a plasmon. The lowest zero that is sharp, or has little loss, is the plasmon at 16.20 eV.", "For light polarised along b, the ε₂ of the transitions between bands is already over 1 at 0.3 eV, the lowest energy that is looked at, so no onset is given. A clear window, in which it stays under 1 just above the plasmon, is looked for only where the plasmon lies under 5 eV.", "At 633 nm, depending on the polarisation, it reflects 48% along a, 55% along b and 56% along c, a contrast of 8 points.", "The absorption of a small sphere of it in water has no strong, clear peak between 0.5 and 5 eV, but rises to 57 μm² per μm³ by 5 eV. The sphere's plasmon needs ε₁ near −3.5 and a small ε₂.", "From 2.01 eV to 4.19 eV, ε₁ is negative for one polarisation and positive for another, and that is the widest of several such stretches. But to count as hyperbolic it has to be larger in size than ε₂ in both, and no such range is 0.05 eV wide. Within that stretch it comes nearest at 2.96 eV, where ε is 1.4 + 13i along a, 3.4 + 10i along b and −2.8 + 12i along c."]}, "run_times": {"this_property": ["r²SCAN single point with independent-particle optics (20 atoms, 256 k-points, 128-point k-mesh for the optics, 295 bands, k·p interpolation between the k-points): 2.8 min on 16 vCPUs (Intel Xeon)."]}}